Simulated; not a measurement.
{"formula": "AgZrSi2O7", "space_group": "C2", "property": "surface energy and band edges", "of": {"face": "(1 1 0)", "terminations": ["O, with O at 0.12 Å and Ag at 0.53 Å beneath it as cut", "O, with ZrO at 0.30 Å beneath it as cut"]}, "method": {"name": "r²SCAN on a slab", "program": "dft"}, "notes": ["The cut breaks 7.7 Zr–O (2.13 to 2.15 Å) and 3.9 Ag–O (2.22 Å) bonds per nm², besides 3.9 Ag–O (2.81 Å) contacts, for the two new faces together.", "The slab's two sides differ, so its energy and stress are their means, and any pair of numbers is in the order of the terminations.", "The slab is bare and stoichiometric. A learned potential (PET-OMat) chose its cut.", "The remaining notes are on the crystal's structure and ground state.", "r²SCAN can choose the wrong magnetic order, or give one to a crystal that really has none."], "caution": "Some of these results are doubtful; see the notes after them.", "values": {"mean_surface_energy_J_per_m2": null, "ionisation_energy_eV": null, "electron_affinity_eV": null}, "structure": {"cell": {"a": 6.837, "b": 8.579, "c": 4.77, "beta": 103.77}, "sites": [["Ag", "2a", 0, 0, 0], ["Zr", "2a", 0, 0.6168, 0], ["Si", "4c", 0.2041, 0.2903, 0.4141], ["O", "2b", 0, 0.2321, 0.5], ["O", "4c", 0.1214, 0.8015, 0.2866], ["O", "4c", 0.1718, 0.4559, 0.251], ["O", "4c", 0.2463, 0.6535, 0.7999]], "relaxed_in": "r²SCAN", "starting_structure": "a calculated one from the Open Quantum Materials Database", "slab": {"atoms": 66, "thickness_A": 15.8, "surface_cell": {"a": 4.77, "b": 10.97, "gamma": 98.5}}}, "ground_state": {"method": "r²SCAN", "program": "dft", "energy_above_hull_meV_per_atom": 72, "magnetic_order": "antiferromagnetic"}, "notes_on_the_results": {"notes": ["As cut, the slab has an electric field inside, from a polar cut or from charge that passes between its sides, and it wasn't relaxed. Another termination of this face needn't have one. Such a field tilts a slab's levels, and makes its energy depend on its thickness. So its figures are unreliable, and none is given as a value.", "The remaining notes are on the crystal's structure and ground state.", "Without a U, the gap in r²SCAN of a compound with moments on an open d shell can be several times too narrow."], "on_the_method": {"known_error": "None applies, since it gives no value."}}, "run_times": {"this_property": ["The learned potential PET-OMat, first guess at the structure, which DFT may not use (22 atoms): 11 s on 4 vCPUs (Intel Xeon).", "The learned potential PET-OMat, screening and relaxations of candidate slabs, 6 runs: from 99 s (at most 96 atoms, 1 face) to 14 min (at most 96 atoms, 10 faces) on 16 vCPUs, summing to 35 min.", "r²SCAN single point, 29 runs (spin-polarised): from 12 s (22 atoms, 120 k-points) to 32 min (132 atoms, 42 k-points, cell with vacuum) on 16 vCPUs, summing to 4.1 h.", "r²SCAN single point, 2 runs (132 atoms, 42 k-points, spin-polarised, cell with vacuum): 14 to 17 min each on 32 vCPUs (Intel Xeon).", "r²SCAN relaxation in a fixed cell, 18 runs (spin-polarised, cell with vacuum): from 2.2 min (88 atoms, 9 k-points, 6 steps) to 55 min (132 atoms, 20 k-points, 8 steps) on 16 vCPUs, summing to 3.2 h.", "r²SCAN single point with band energies, 2 runs (132 atoms, 42 k-points, bands at 17 k-points, spin-polarised, cell with vacuum): 18 to 19 min each on 32 vCPUs (Intel Xeon).", "r²SCAN single point with band energies, 2 runs (spin-polarised): 19 s (22 atoms, 72 k-points, bands at 1 k-point) and 17 min (132 atoms, 36 k-points, bands at 14 k-points, cell with vacuum) on 16 vCPUs.", "r²SCAN single point with band energies (22 atoms, 24 k-points, bands at 1 k-point, spin-polarised): 25 s on 4 vCPUs (Intel Xeon).", "HSE06 single point with band energies (22 atoms, 24 k-points, bands at 6 k-points, spin-polarised): 33 s on 16 vCPUs (AMD EPYC).", "Together these used 167 vCPU-hours.", "These runs were for 7 cuts of its faces together."]}}